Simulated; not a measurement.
{"formula": "Bi2O3", "space_group": "P2_1/c", "property": "infrared spectrum", "method": {"name": "r²SCAN, from the harmonic vibrations at Γ and the Born charges", "program": "dft", "known_error": "In our tests of r²SCAN on 200 measured infrared and Raman lines of 41 crystals, half of the frequencies were within 1.6% and nine in ten within 7%, soft ones worst, but no intensity was compared with a measurement."}, "notes": ["By symmetry, the optical modes are 15Ag + 15Bg, seen in Raman spectra alone; and 14Au + 13Bu, seen in infrared spectra alone.", "The lines are at their harmonic, transverse frequencies. Stability away from Γ wasn't calculated. Only some are described one by one, mostly the strongest. Intensities are areas, averaged over directions and for a mole of the formula as it's written. A relative one has the largest as 100. Brackets give the direction of the field that is absorbed. Only the main shares of the kinetic energy are given. A line with no motion named may still stretch bonds.", "The values leave out spin–orbit coupling.", "The remaining notes are on the crystal's structure and ground state.", "With spin–orbit coupling a gap in r²SCAN is usually too narrow, so it needn't be nearer the real one than the gap without."], "structure": {"cell": {"a": 5.87, "b": 8.222, "c": 7.514, "beta": 112.94}, "sites": [["Bi", "4e", 0.0239, 0.1821, 0.3623], ["Bi", "4e", 0.4589, 0.5419, 0.723], ["O", "4e", 0.232, 0.5288, 0.9911], ["O", "4e", 0.2652, 0.5478, 0.3731], ["O", "4e", 0.277, 0.1963, 0.2084]], "relaxed_in": "r²SCAN", "starting_structure": "a measured one from the Crystallography Open Database"}, "values": {"infrared_active_lines": 27, "strongest_line_cm-1": 189, "its_intensity_km_per_mol": 843, "total_intensity_km_per_mol": 5363, "highest_polar_longitudinal_frequency_cm-1": 568, "lines": [{"frequency_cm-1": 38, "symmetry": "Au (∥ b)", "relative_intensity": 0, "raman_active": false, "kinetic_energy": "Bi 94%"}, {"frequency_cm-1": 102, "symmetry": "Bu (⊥ b)", "relative_intensity": 35, "raman_active": false, "kinetic_energy": "Bi 81%, O 19%"}, {"frequency_cm-1": 180, "symmetry": "Bu (⊥ b)", "relative_intensity": 41, "raman_active": false, "kinetic_energy": "O 71%, Bi 29%"}, {"frequency_cm-1": 189, "symmetry": "Bu (⊥ b)", "relative_intensity": 100, "raman_active": false, "kinetic_energy": "O 55%, Bi 45%"}, {"frequency_cm-1": 226, "symmetry": "Bu (⊥ b)", "relative_intensity": 73, "raman_active": false, "kinetic_energy": "O 88%"}, {"frequency_cm-1": 290, "symmetry": "Au (∥ b)", "relative_intensity": 57, "raman_active": false, "kinetic_energy": "O 92%", "motion": "stretches Bi–O"}, {"frequency_cm-1": 290, "symmetry": "Bu (⊥ b)", "relative_intensity": 74, "raman_active": false, "kinetic_energy": "O 94%", "motion": "stretches Bi–O"}, {"frequency_cm-1": 311, "symmetry": "Au (∥ b)", "relative_intensity": 38, "raman_active": false, "kinetic_energy": "O 96%", "motion": "stretches Bi–O"}, {"frequency_cm-1": 406, "symmetry": "Bu (⊥ b)", "relative_intensity": 63, "raman_active": false, "kinetic_energy": "O 98%", "motion": "stretches Bi–O"}, {"frequency_cm-1": 543, "symmetry": "Bu (⊥ b)", "relative_intensity": 0, "raman_active": false, "kinetic_energy": "O 94%", "motion": "stretches Bi–O"}], "all_absorbing_lines_cm-1": [38, 56, 61, 67, 94, 99, 102, 132, 150, 159, 180, 186, 189, 210, 226, 290, 290, 311, 363, 384, 406, 407, 415, 485, 504, 540, 543], "their_relative_intensities": [1, 1, 2, 1, 1, 2, 35, 4, 19, 4, 41, 7, 100, 19, 73, 57, 74, 38, 26, 1, 63, 0, 18, 28, 15, 7, 0]}, "ground_state": {"method": "r²SCAN", "program": "dft", "energy_above_hull_meV_per_atom": 0, "magnetic_order": "none"}, "notes_on_the_results": {"notes": ["The Born charges, as means over directions and each element's atoms, are 4.24 for Bi and −2.83 for O.", "The remaining notes are on the crystal's structure and ground state.", "Without spin–orbit coupling, a wide gap in r²SCAN of an oxide of Bi is typically within about 10% of the measured edge of absorption."]}, "run_times": {"this_property": ["r²SCAN DFPT Γ-point phonons, permittivity and Born charges with their ground state (20 atoms, 48 k-points, 288-point k-mesh for the field's response in a reduced basis): 20 min on 16 vCPUs (Intel Xeon)."]}}